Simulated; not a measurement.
{"formula": "Ni2VSe4", "space_group": "P-42m", "property": "plasma frequency and Fermi velocity", "method": {"name": "r²SCAN+rVV10", "program": "The DFT code and BoltzTraP2 26.3.1", "known_error": "In our tests on 28 metals, its plasma frequencies missed the measured ones by 13% in the median and were mostly too high, most of all in the magnets Fe and FeSn, at 1.7 and 2.6 times the measured."}, "notes": ["BoltzTraP2 interpolated the bands from 2916 irreducible k-points. The sums over the Fermi surface are at 300 K, without spin–orbit coupling. The plasma frequency is Drude's, unscreened. All electrons are taken to have one mean free path λ, which isn't calculated. Correlations that make electrons heavier are left out.", "These are the figures of the magnetic order that is given, and can change much with that order.", "The remaining notes are on the crystal's structure and ground state.", "r²SCAN+rVV10 can give a metal moments that are too large, or that the real one lacks, and can choose the wrong order."], "caution": "Some of these results are doubtful; see the notes after them.", "values": {"plasma_frequency_eV": 0.66, "rms_fermi_velocity_1e5_m_per_s": 2.19, "resistivity_times_mean_free_path_1e-16_ohm_m2": 272, "lowest_plasma_frequency_eV": 0.05, "highest_plasma_frequency_eV": 0.8, "resistivity_times_mean_free_path_along_best_axis_1e-16_ohm_m2": 182, "resistivity_times_mean_free_path_along_worst_axis_1e-16_ohm_m2": null}, "structure": {"cell": {"a": 5.427, "c": 5.314}, "sites": [["Ni", "2e", 0.5, 0, 0], ["V", "1a", 0, 0, 0], ["Se", "4n", 0.2458, 0.2458, 0.2496]], "relaxed_in": "r²SCAN+rVV10", "starting_structure": "a calculated one from the Alexandria database"}, "ground_state": {"method": "r²SCAN+rVV10", "program": "dft", "energy_above_hull_meV_per_atom": 105, "magnetic_order": "antiferromagnetic"}, "notes_on_the_results": {"notes": ["The plasma frequency is 0.80 eV in the ab plane and 0.05 along c, with a root mean square of 0.66. On their own k-mesh, these sums have 0.077 states per eV and atom at the Fermi level.", "The resistivity times λ is 182 × 10⁻¹⁶ Ω m² in the ab plane and 27000 along c, with a harmonic mean of 272. A product of over 999 isn't given as a value, since it is only rough, and the k-mesh's noise can make it far too low.", "A plasma frequency under 0.2 eV may be mostly the k-mesh's noise.", "In this method it has few carriers, whose number rests on a slight overlap of the bands, so these figures are only rough.", "The remaining notes are on the crystal's structure and ground state.", "The ground state's bands, in r²SCAN+rVV10, touch or overlap only slightly, and that functional can close a real gap."]}, "run_times": {"this_property": ["r²SCAN+rVV10 single point with band energies, 18 runs (14 atoms, 294 k-points, spin-polarised): from 29 s (bands at 75 k-points) to 4.1 min (bands at 320 k-points) on 16 vCPUs, summing to 36 min.", "BoltzTraP2, band interpolation and Boltzmann transport, 6 runs (14 atoms, 10 bands): from 2 s (32 irreducible k-points) to 79 s (2,916 irreducible k-points) on 4 vCPUs (AMD EPYC), summing to 1.7 min.", "Together these used 9.8 vCPU-hours."]}}